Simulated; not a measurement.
{"formula": "Rb2Pu3ZrO12", "space_group": "Cm", "property": "relaxed structure and formation energy", "method": {"name": "r²SCAN", "program": "dft", "known_error": "On compounds of Pa to Cm in our tests, with or without rVV10, it missed over 50 measured formation enthalpies by 0.07 to 0.08 eV per atom and 147 volumes by 2.2% on average."}, "notes": ["The values with spin–orbit coupling rest on a further run, with no atom moved and the spins started along c. All the others leave it out. With Pa to Cm we haven't tested the coupling's effect on the formation energy against measurement, and it can differ much between functionals and between programs.", "The hull is built from a list of measured and predicted phases of these elements, in the same method. Most of those were relaxed by a learned potential and then loosely by DFT, which in a few left the potential's cell as it was.", "In our tests the cohesive energies of 22 transition metals missed by 0.4 eV per atom on average, and a compound carries its elements' errors in proportion.", "In our tests the cohesive energies of Th to Cm missed by up to 1 eV per atom.", "The density takes Pu's mass number as 244.", "A label such as Rb1 counts that element's sites, in the structure's order.", "Our list of phases has no other structure of this formula, so none was compared.", "A partly filled 5f shell has several states in r²SCAN, and a calculation can end in one that is up to 0.1 eV per atom above the lowest, with another gap and another ranking of the magnetic orders. An order of the 5f electrons can distort a crystal far more here than it really does: in our tests it strained a cubic one by 3.5%.", "The moments on plutonium are the spins alone, without the orbital moment, which opposes the spin and is usually as large or larger. The real moments on plutonium, and their order, may be quite different, or they may vanish.", "Plutonium has no stable isotope, so this crystal is radioactive.", "With spin–orbit coupling a gap in r²SCAN is usually too narrow, so it needn't be nearer the real one than the gap without.", "r²SCAN can choose the wrong magnetic order, or give one to a crystal that really has none."], "caution": "Some of these results are doubtful; see the notes after them.", "values": {"formation_energy_eV_per_atom": -2.704, "energy_above_hull_meV_per_atom": 124, "cohesive_energy_eV_per_atom": 5.54, "band_gap_eV": 0.49, "gap_is_direct": false, "least_direct_gap_eV": 0.52, "density_g_per_cm3": 6.07, "volume_Å3_per_atom": 18.02, "magnetic_order": "ferromagnetic", "kind_of_order_is_decided_in_this_method": false, "net_moment_μB_per_formula_unit": 6.0, "formation_energy_with_spin_orbit_eV_per_atom": -2.788, "band_gap_with_spin_orbit_eV": 0.36, "dimensions_of_bonding": 3, "is_polar": true, "nearest_neighbours_Å": {"Pu–O": 1.95, "Zr–O": 2.04, "Rb–O": 3.09}, "neighbours": {"Rb1 and Rb2": "11 O at 3.09 to 3.76 Å [5 more O at 3.99 to 4.10 Å]", "Pu1 and Pu2": "6 O at 1.95 to 2.13 Å [PuO₆ octahedron]", "Zr": "6 O (1 at 2.04, 1 at 2.05 and 4 at 2.10 Å) [ZrO₆ octahedron]", "O1 and O4": "2 Pu at 2.09 Å (138° apart) and 2 Rb at 3.56 to 3.65 Å", "O2 and O3": "1 Pu at 2.02 Å, 1 Zr at 2.04 to 2.05 Å and 1 Rb at 3.09 to 3.16 Å", "O5 and O8": "1 Pu at 1.95 Å, 1 Zr at 2.10 Å and 2 Rb at 3.51 to 3.67 Å", "O6 and O7": "2 Pu at 2.07 to 2.13 Å (138° apart) and 2 Rb (1 at 3.19 to 3.25 and 1 at 3.65 to 3.76 Å)"}, "shortest_distances_of_other_pairs_Å": {"Pu–Zr": 3.8, "Pu–Pu": 3.91}, "lowest_mixture_of_other_formulas": [{"formula": "RbPuO4", "space_group": "P2_1/c", "share_of_atoms": 0.667, "formation_energy_eV_per_atom": -2.411, "structure_is_by_analogy": true}, {"formula": "PuO2", "space_group": "Fm-3m", "share_of_atoms": 0.167, "formation_energy_eV_per_atom": -3.581, "structure_is_from": "the Materials Project"}, {"formula": "ZrO2", "space_group": "P2_1/c", "share_of_atoms": 0.167, "formation_energy_eV_per_atom": -3.742, "structure_is_from": "the Materials Project"}], "energy_above_that_mixture_meV_per_atom": 124}, "structure": {"cell": {"a": 13.041, "b": 7.817, "c": 7.619, "beta": 123.36}, "sites": [["Rb", "2a", 0, 0, 0], ["Rb", "2a", 0.2947, 0, 0.842], ["Pu", "2a", 0.644, 0, 0.9233], ["Pu", "4b", 0.3939, 0.25, 0.4231], ["Zr", "2a", 0.6441, 0, 0.4235], ["O", "2a", 0.3254, 0, 0.3484], ["O", "2a", 0.5783, 0, 0.1101], ["O", "2a", 0.7098, 0, 0.7366], ["O", "2a", 0.9622, 0, 0.4987], ["O", "4b", 0.0142, 0.3084, 0.3571], ["O", "4b", 0.0163, 0.3124, 0.7467], ["O", "4b", 0.271, 0.3118, 0.0998], ["O", "4b", 0.2735, 0.3081, 0.4892]], "relaxed_in": "r²SCAN", "before_relaxation": {"source": "a calculated one from the Alexandria database", "space_group": "R-3m", "cell": {"a": 7.879, "c": 18.573}, "sites": [["Rb", "6c", 0, 0, 0.3654], ["Pu", "9d", 0.5, 0, 0.5], ["Zr", "3a", 0, 0, 0], ["O", "18h", 0.126, 0.874, 0.1899], ["O", "18h", 0.1292, 0.8708, 0.9374]]}}, "notes_on_the_results": {"notes": ["DFT reaches this structure both by itself and after a learned potential has taken the relaxation's first steps. No distortion of lower symmetry was looked for, except any that an order of spins or orbitals brings, so the crystal may be unstable against one.", "The crystal's relaxation began in space group R-3m with 18 atoms in the primitive cell, and didn't keep that symmetry.", "Through its 6 O, each Pu shares corners with 4 Pu (Pu–O–Pu 138°) and 2 Zr. Through its 6 O, Zr shares corners with 6 Pu. That count leaves out Rb.", "The formation energy is relative to bcc Rb, distorted δ-Pu (not its usual form, antiferromagnetic in r²SCAN, unlike the real metal), ω-Zr (lower in r²SCAN than its usual form) and O₂ molecules.", "The magnetic order is undecided, since an order that lay near or below parallel spins in rougher runs has no final run on this structure.", "The band gap is indirect, from the zone-boundary point k = (0.5, 0.5, 0) to the zone-boundary point k = (1, 0, −0.5). Both edges of the gap belong to the majority spin. The least direct gap within one spin lies at Γ. r²SCAN puts the filled 5f levels of plutonium too high and the empty ones too low, so the real gap may be much wider than r²SCAN's, as it was by 1.5 to 2 eV in our tests of three dioxides. Here k is in the reciprocal axes of the conventional cell.", "Spin–orbit coupling changes the gap by at most a third, and on average narrows the direct gaps by under a third of the least one, so the bands are taken not to be inverted by it."]}, "run_times": {"relaxation_and_ground_state": ["The learned potential PET-OMat, first guess at the structure, which DFT may not use (18 atoms): 14 s on 4 vCPUs (AMD EPYC).", "r²SCAN single point, 4 runs (18 atoms): from 28 s (4×4×4 k-mesh, light settings) to 70 s (4×4×4 k-mesh, spin-polarised, light settings) on 4 vCPUs (Intel Xeon), summing to 3.4 min.", "r²SCAN single point, 23 runs (spin-polarised): from 35 s (18 atoms, 4×4×4 k-mesh, light settings) to 8.9 min (36 atoms, 32 k-points, light settings) on 16 vCPUs (Intel Xeon), summing to 52 min.", "r²SCAN relaxation, 4 runs (spin-polarised): from 55 s (18 atoms, 3×3×3 k-mesh, 4 steps) to 17 min (36 atoms, 32 k-points, 10 steps) on 16 vCPUs (Intel Xeon), summing to 34 min.", "r²SCAN single point with band energies, 3 runs (18 atoms, spin-polarised): from 80 s (48 k-points, bands at 13 k-points) to 5.8 min (5×5×5 k-mesh, bands at 137 k-points) on 16 vCPUs (Intel Xeon), summing to 10 min.", "r²SCAN+SOC single point with band energies, 2 runs (18 atoms, 48 k-points): 4.9 min (bands at 13 k-points) and 24 min (with a search for the band edges over many further k-points) on 16 vCPUs (Intel Xeon).", "Together these used 34 vCPU-hours."]}}